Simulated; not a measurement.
{"formula": "BaLa2PtO5", "space_group": "P4/mbm", "property": "spin–orbit splittings at the band edges", "method": {"name": "r²SCAN with spin–orbit coupling", "program": "dft", "known_error": "In our tests on 11 semiconductors with no atom heavier than tellurium, r²SCAN's split-off energies were typically 5% under the measured ones (in Carrier and Wei, arXiv:cond-mat/0403409), while its gaps are usually too narrow, and its spin splittings have had only one test against measurement (Sakano et al., arXiv:1205.3005)."}, "notes": ["The bands, and so the gap, were made self-consistent with spin–orbit coupling, with no atom moved.", "The crystal has an inversion, which with time reversal keeps every level twofold, so no band's spins are split.", "The remaining notes are on the crystal's structure and ground state.", "In our tests on compounds of Rh, Ir, Pd, Pt or Au with oxygen or a halogen, the gap in r²SCAN was typically 30 to 50% narrower than HSE06's, which may itself be too wide.", "With spin–orbit coupling a gap in r²SCAN is usually too narrow, so it needn't be nearer the real one than the gap without."], "structure": {"cell": {"a": 6.908, "c": 5.945}, "sites": [["Ba", "2a", 0, 0, 0], ["La", "4h", 0.1753, 0.6753, 0.5], ["Pt", "2d", 0, 0.5, 0], ["O", "2b", 0, 0, 0.5], ["O", "8k", 0.3586, 0.8586, 0.2465]], "relaxed_in": "r²SCAN", "starting_structure": "a measured one from the Crystallography Open Database"}, "values": {"r²SCAN_gap_without_the_coupling_eV": 2.71, "r²SCAN_gap_with_the_coupling_eV": 2.57, "valence_top_at": "Z", "conduction_bottom_at": "M", "valence_spin_splitting_meV": 0, "valence_spin_splitting_coefficient_α_eV_Å": 0, "conduction_spin_splitting_meV": 0, "conduction_spin_splitting_coefficient_α_eV_Å": 0}, "ground_state": {"method": "r²SCAN", "program": "dft", "energy_above_hull_meV_per_atom": 0, "magnetic_order": "none"}, "notes_on_the_results": {"notes": ["Without the coupling, neither edge is a threefold level that lies clear of the other bands, so no split-off energy is given."]}, "run_times": {"this_property": ["r²SCAN+SOC single point with band energies (18 atoms, 36 k-points, with a search for the band edges): 3.4 min on 16 vCPUs (AMD EPYC)."]}}